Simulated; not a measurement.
{"formula": "Ca2IrSi3", "space_group": "Fmmm", "property": "relaxed structure and formation energy", "method": {"name": "r²SCAN", "program": "dft", "known_error": "On alloys and other crystals with few anions or none in our tests, it missed measured formation enthalpies by 0.05 eV per atom and volumes by 1.5% on average. Its competing phases and elements may have used any of our builds. Put on one zero, their energies agreed within 0.13 meV per atom in nine of ten, but about one magnetic run in fifty ended in another state."}, "notes": ["A learned potential took the relaxation's first steps, and DFT finished it. No distortion of lower symmetry was looked for, except any that an order of spins or orbitals brings, so the crystal may be unstable against one.", "The values with spin–orbit coupling rest on a further run, with no atom moved. All the others leave it out.", "The hull is built from a list of measured and predicted phases of these elements, in the same method. Most of those were relaxed by a learned potential and then loosely by DFT, which in a few left the potential's cell as it was.", "In our tests the cohesive energies of 22 transition metals missed by 0.4 eV per atom on average, and a compound carries its elements' errors in proportion.", "The states at the Fermi level are averaged over about 0.1 eV.", "A label such as Ca1 counts that element's sites, in the structure's order.", "The formation energy is relative to fcc Ca, fcc Ir and diamond Si.", "Our list of phases has no other structure of this formula, so none was compared."], "structure": {"cell": {"a": 8.12, "b": 8.768, "c": 14.058}, "sites": [["Ca", "8f", 0.25, 0.25, 0.25], ["Ca", "8h", 0, 0.2424, 0], ["Ir", "8i", 0, 0, 0.1662], ["Si", "8i", 0, 0, 0.3299], ["Si", "16n", 0.2467, 0, 0.0848]], "relaxed_in": "r²SCAN", "before_relaxation": {"source": "a calculated one from the Alexandria database", "space_group": "Fmmm", "cell": {"a": 8.194, "b": 8.715, "c": 14.132}, "sites": [["Ca", "8f", 0.25, 0.25, 0.25], ["Ca", "8h", 0, 0.2425, 0], ["Ir", "8i", 0, 0, 0.1661], ["Si", "8i", 0, 0, 0.3306], ["Si", "16n", 0.2478, 0, 0.0847]]}}, "values": {"formation_energy_eV_per_atom": -0.673, "energy_above_hull_meV_per_atom": 76, "cohesive_energy_eV_per_atom": 4.89, "band_gap_eV": 0.0, "states_at_fermi_level_per_eV_per_atom": 0.47, "unenhanced_sommerfeld_coefficient_mJ_per_K2_per_mol_of_atoms": 1.1, "density_g_per_cm3": 4.73, "volume_Å3_per_atom": 20.85, "magnetic_order": "none", "formation_energy_with_spin_orbit_eV_per_atom": -0.669, "band_gap_with_spin_orbit_eV": 0.0, "states_at_fermi_level_with_spin_orbit_per_eV_per_atom": 0.46, "dimensions_of_bonding": 3, "is_polar": false, "nearest_neighbours_Å": {"Ir–Si": 2.3, "Ca–Si": 3.15}, "neighbours": {"Ca1": "8 Si at 3.19 Å and 4 Ir at 3.21 Å", "Ca2": "10 Si (4 at 3.15, 4 at 3.28 and 2 at 3.29 Å) and 2 Ir at 3.16 Å", "Ir": "3 Si (1 at 2.30 and 2 at 2.31 Å) and 6 Ca (2 at 3.16 and 4 at 3.21 Å)", "Si1": "1 Ir at 2.30 Å, 2 Si at 2.38 Å and 6 Ca (4 at 3.19 and 2 at 3.29 Å)", "Si2": "1 Ir at 2.31 Å, 2 Si at 2.38 Å and 6 Ca (2 at 3.15, 2 at 3.19 and 2 at 3.28 Å)"}, "lowest_mixture_of_other_formulas": [{"formula": "Ca2Ir3Si5", "space_group": "C2/c", "share_of_atoms": 0.556, "formation_energy_eV_per_atom": -0.862, "structure_is_from": "Alexandria"}, {"formula": "CaSi", "space_group": "Cmcm", "share_of_atoms": 0.444, "formation_energy_eV_per_atom": -0.609, "structure_is_from": "the Materials Project"}], "energy_above_that_mixture_meV_per_atom": 76}, "notes_on_the_results": {"notes": ["No lower state came from starting with parallel or opposed spins."]}, "run_times": {"relaxation_and_ground_state": ["The learned potential PET-MAD, first guess at the structure, which DFT may not use (12 atoms): 13 s on 4 vCPUs (AMD EPYC).", "r²SCAN single point, 6 runs (12 atoms): from 8 s (147 k-points, light settings) to 37 s (147 k-points, spin-polarised, light settings) on 4 vCPUs (AMD EPYC), summing to 91 s.", "r²SCAN single point, 5 runs: from 10 s (12 atoms, 360 k-points) to 16 s (24 atoms, 72 k-points, spin-polarised, light settings) on 16 vCPUs (AMD EPYC), summing to 67 s.", "r²SCAN relaxation, 2 runs (12 atoms): 12 s (189 k-points, 6 steps) and 16 s (360 k-points, 4 steps) on 16 vCPUs.", "r²SCAN single point with band energies (12 atoms, 192 k-points, bands at 160 k-points): 16 s on 16 vCPUs (AMD EPYC).", "r²SCAN single point with density of states (12 atoms, 75 k-points, 600-point k-mesh for the density of states): 13 s on 16 vCPUs (AMD EPYC).", "r²SCAN+SOC single point with density of states (12 atoms, 75 k-points, 600-point k-mesh for the density of states): 26 s on 16 vCPUs (AMD EPYC).", "Together these used 47 vCPU-minutes."]}}